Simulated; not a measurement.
{"formula": "NiAgZn4", "space_group": "C2/m", "property": "electric field gradients and quadrupole couplings", "method": {"name": "r²SCAN", "program": "our DFT code", "known_error": "In our tests on 74 crystals, 83 quadrupole couplings of various elements lay typically 10% from the measured ones, and within 25% four times in five, though small ones can be far off."}, "notes": ["The gradients are for atoms at rest. Vzz is the tensor's principal value of largest size. A coupling is the size of eQVzz/h, for the isotope's tabulated quadrupole moment Q (Stone, IAEA, INDC(NDS)-0833, 2021). A site's number counts its element's sites in the structure's order.", "The gradient at Ni is less sure than the known error says. In our repeats of gradients over 0.3 × 10²¹ V/m² that passed our other checks, our DFT code's and VASP's sizes differed by over a quarter at 17 of 48 sites of Ni and 12 of 44 of Ir, against 4% of all others."], "caution": "Some of these results are doubtful; see the notes after them.", "structure": {"cell": {"a": 9.338, "b": 2.934, "c": 6.384, "beta": 110.1}, "sites": [["Ni", "2a", 0, 0, 0], ["Ag", "2c", 0, 0, 0.5], ["Zn", "4i", 0.3298, 0, 0.6926], ["Zn", "4i", 0.3449, 0, 0.1455]], "relaxed_in": "r²SCAN", "starting_structure": "a calculated one from the Alexandria database"}, "values": {"sites": {"Ni": {"Vzz_1e21_V_per_m2": -1.35, "asymmetry": 0.36, "isotope": "61Ni", "quadrupole_coupling_size_MHz": 5.27, "highest_NQR_line_MHz": 2.69}, "Ag": {"Vzz_1e21_V_per_m2": -1.45, "asymmetry": 0.49}, "Zn1": {"Vzz_1e21_V_per_m2": 1.5, "asymmetry": 0.91, "Vzz_axis": "at 85° to its shortest bond (to Ni)", "isotope": "67Zn", "quadrupole_coupling_size_MHz": 4.43, "highest_NQR_line_MHz": 1.19}, "Zn2": {"Vzz_1e21_V_per_m2": 1.78, "asymmetry": 0.48, "Vzz_axis": "at 83° to its shortest bond (to Ni)", "isotope": "67Zn", "quadrupole_coupling_size_MHz": 5.26, "highest_NQR_line_MHz": 1.52}}}, "ground_state": {"method": "r²SCAN", "program": "our DFT code", "energy_above_hull_meV_per_atom": 67, "magnetic_order": "none"}, "notes_on_the_results": {"notes": ["At Ni and Ag, a coarser mesh of k-points may change the gradient by up to a quarter, or by 0.04 × 10²¹ V/m² where it is small.", "Where the asymmetry is near 1, Vzz's sign and axis say little."]}, "run_times": {"this_property": ["Our DFT code, r²SCAN single point with electric field gradients, 2 runs (6 atoms): 25 s (2,304 k-points) and 34 s (5,445 k-points) on 16 vCPUs (AMD EPYC)."]}}